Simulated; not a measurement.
{"formula": "LiLa4AuO8", "space_group": "Cmmm", "property": "Raman spectrum", "method": {"name": "harmonic modes at Γ, from force constants, Born charges and Raman tensors by perturbation theory in r²SCAN, with Placzek's formula for a powder's areas at 532 nm and 300 K, off resonance", "program": "The DFT code, with our own scripts for the modes, their symmetries and their areas", "known_error": "In our tests on 40 insulators, half of 110 measured Raman lines were met within 1.4%, and nine in ten within 7%; the line of largest area was the one that is measured strongest in 8 of 10 crystals (whose spectra we took from memory), and no efficiency was set against a measured one."}, "notes": ["Strongest means of largest area. Widths aren't calculated, and a narrow line may stand taller.", "Only a few kinds of bond are examined in naming a mode's motion, so it may also stretch others.", "The values leave out spin–orbit coupling.", "The remaining notes are on the crystal's structure and ground state.", "In our tests on compounds of Rh, Ir, Pd, Pt or Au with oxygen or a halogen, the gap in r²SCAN was typically 30 to 50% narrower than HSE06's, which may itself be too wide."], "caution": "Some of these results are doubtful; see the notes after them.", "values": {"lines_allowed_by_symmetry": 18, "strongest_line_cm-1": 612, "strongest_line_percent_of_area": 34, "strongest_line_efficiency_1e-9_per_cm_per_sr": 320, "total_efficiency_1e-9_per_cm_per_sr": 940, "lines": [{"frequency_cm-1": 90, "symmetry": "B2g", "area_percent_of_strongest": "<1", "kinetic_energy_and_motion": "O 100%; turns AuO₄ groups"}, {"frequency_cm-1": 104, "symmetry": "B3g", "area_percent_of_strongest": 17, "kinetic_energy_and_motion": "La 87%"}, {"frequency_cm-1": 122, "symmetry": "B1g", "area_percent_of_strongest": 3, "kinetic_energy_and_motion": "La 100%"}, {"frequency_cm-1": 123, "symmetry": "B3g", "area_percent_of_strongest": 2, "kinetic_energy_and_motion": "La 100%"}, {"frequency_cm-1": 147, "symmetry": "Ag", "area_percent_of_strongest": 17, "kinetic_energy_and_motion": "La 99%"}, {"frequency_cm-1": 182, "symmetry": "B1g", "area_percent_of_strongest": 8, "kinetic_energy_and_motion": "La 77%, O 23%"}, {"frequency_cm-1": 215, "symmetry": "B3g", "area_percent_of_strongest": 3, "kinetic_energy_and_motion": "O 87%; turns AuO₄ groups"}, {"frequency_cm-1": 226, "symmetry": "Ag", "area_percent_of_strongest": 9, "kinetic_energy_and_motion": "La 100%"}, {"frequency_cm-1": 254, "symmetry": "B1g", "area_percent_of_strongest": 2, "kinetic_energy_and_motion": "O 77%, La 23%; turns AuO₄ groups"}, {"frequency_cm-1": 264, "symmetry": "B2g", "area_percent_of_strongest": 2, "kinetic_energy_and_motion": "O 100%; stretches La–O"}, {"frequency_cm-1": 298, "symmetry": "B2g", "area_percent_of_strongest": 42, "kinetic_energy_and_motion": "O 100%; stretches La–O"}, {"frequency_cm-1": 315, "symmetry": "B3g", "area_percent_of_strongest": "<1", "kinetic_energy_and_motion": "O 100%; stretches La–O"}, {"frequency_cm-1": 341, "symmetry": "Ag", "area_percent_of_strongest": 36, "kinetic_energy_and_motion": "O 99%; bends AuO₄ groups"}, {"frequency_cm-1": 434, "symmetry": "B1g", "area_percent_of_strongest": 23, "kinetic_energy_and_motion": "O 100%; stretches La–O"}, {"frequency_cm-1": 434, "symmetry": "B3g", "area_percent_of_strongest": 23, "kinetic_energy_and_motion": "O 100%; stretches La–O"}, {"frequency_cm-1": 537, "symmetry": "B2g", "area_percent_of_strongest": 6, "kinetic_energy_and_motion": "O 100%; stretches Au–O antisymmetrically"}, {"frequency_cm-1": 543, "symmetry": "Ag", "area_percent_of_strongest": 1, "kinetic_energy_and_motion": "O 99%; stretches La–O"}, {"frequency_cm-1": 612, "symmetry": "Ag", "area_percent_of_strongest": 100, "kinetic_energy_and_motion": "O 100%; stretches Au–O symmetrically"}], "optical_modes_by_where_symmetry_allows_them": {"Raman": "5Ag + 4B1g + 4B2g + 5B3g", "infrared": "6B1u + 6B2u + 7B3u", "neither Raman nor infrared": "2Au"}, "mean_electronic_permittivity": 4.5}, "structure": {"cell": {"a": 5.753, "b": 12.485, "c": 5.753}, "sites": [["Li", "2a", 0, 0, 0], ["La", "4i", 0, 0.351, 0], ["La", "4j", 0, 0.1496, 0.5], ["Au", "2c", 0.5, 0, 0.5], ["O", "8m", 0.25, 0.25, 0.2493], ["O", "8o", 0.2525, 0, 0.2526]], "relaxed_in": "r²SCAN", "starting_structure": "a measured one from the Crystallography Open Database"}, "ground_state": {"method": "r²SCAN", "program": "dft", "energy_above_hull_meV_per_atom": 0, "magnetic_order": "none"}, "notes_on_the_results": {"notes": ["In the vibration at 612 cm⁻¹, with the largest move of an atom taken as 0.1 Å, the first-order changes of length include +0.10 Å for Au–O (2.01 Å long) and −0.10 Å for Li–O (2.05 Å long).", "For the three strongest lines, the sites with at least 15% of the kinetic energy are: O2 (99%) in the Ag line at 612 cm⁻¹; O1 (100%) in the B2g line at 298 cm⁻¹; O2 (90%) in the Ag line at 341 cm⁻¹. An element's sites are numbered in the structure's order.", "With a least direct gap of only 2.11 eV in r²SCAN, the Raman strengths are rough, and in our test a gap of 1.2 eV gave ZnO the wrong strongest line. They grow fast as a gap narrows, so any error in the gap shows in them, and a laser of 2.33 eV that is near the real gap, or above it, gives other strengths, by resonance.", "A separate calculation of its harmonic spectrum, by frozen waves, found no imaginary mode at its own wavevectors."]}, "run_times": {"this_property": ["r²SCAN DFPT Γ-point phonons, permittivity and Born charges with their ground state (14 atoms, 96 k-points, further k-points of its own for the field's response): 37 s on 16 vCPUs (AMD EPYC).", "r²SCAN DFPT Raman tensors and χ⁽²⁾ with their ground state (14 atoms, 4×4×4 k-mesh, further k-points of its own for the field's response): 71 s on 16 vCPUs (Intel Xeon).", "Together these used 29 vCPU-minutes."]}}